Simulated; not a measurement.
{"formula": "LuMn2Ge2", "space_group": "I4/mmm", "property": "magnetic moments under pressure", "method": {"name": "r²SCAN, from cells of slightly less and more volume with the shape and atoms relaxed, at 0 K", "program": "dft", "known_error": "In our tests of r²SCAN on three strongly magnetic metals, the net moment's fall with pressure was within 12% of the measured one in two of them, but three times too small in YFe₂, and in 29 crystals whose d ln m/d ln V was 1 or more, another meta-GGA found no magnetic order in half, and typically differed by a factor of two in the rest."}, "notes": ["r²SCAN can give V, Cr or Mn moments that are too large, or that the real metal lacks, and may then make it far too soft. In one test, on ten metals in which a third or more of the atoms were of those elements and had at least 1 μB, three bulk moduli were 24 to 43% below the measured ones, and the rest within 18%.", "The remaining notes are on the crystal's structure and ground state.", "r²SCAN can give a metal moments that are too large, or that the real one lacks, and can choose the wrong order.", "r²SCAN's large moments on Mn made several metals' volumes over 5% too large in our tests."], "caution": "The crystal's structure or ground state is in some doubt; see the notes after the results.", "structure": {"cell": {"a": 3.974, "c": 10.921}, "sites": [["Lu", "2a", 0, 0, 0], ["Mn", "4d", 0, 0.5, 0.25], ["Ge", "4e", 0, 0, 0.3875]], "relaxed_in": "r²SCAN", "starting_structure": "a calculated one from the Materials Project"}, "values": {"log_moment_slope_with_log_volume": 1.02, "hydrostatic_bulk_modulus_GPa": 81.1}, "ground_state": {"method": "r²SCAN", "program": "dft", "energy_above_hull_meV_per_atom": 0, "magnetic_order": "antiferromagnetic"}, "notes_on_the_results": {"notes": ["With 2% less and more volume (steps of 0.02 in ln V), and the shape and atoms relaxed, in the same magnetic order, the pressure changes by +1.68 and −1.57 GPa, which is a bulk modulus of 81.1 GPa. Each 1% of volume changes a by 0.39% and c by 0.23%.", "The integral of the spin density's size, which is 1.55 μB per atom, changes by −2.13% when squeezed and by +1.96% when stretched, so d ln m/d ln V is 1.02.", "The remaining notes are on the crystal's structure and ground state.", "In its magnetic order, a distortion strains the crystal by up to 0.9% and shifts atoms by up to 0.02 Å, which is averaged out in the structure that is given."]}, "run_times": {"this_property": ["r²SCAN relaxation in a fixed cell, 7 runs (10 atoms, 540 k-points, spin-polarised): from 16 s (1 step) to 45 s (4 steps) on 16 vCPUs (AMD EPYC), summing to 4.2 min."]}}